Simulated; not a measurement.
{"material": "amorphous Nb₀.₉Hf₀.₁O₂.₄₅ on monolayer WS₂", "family": "amorphous insulators on monolayer channels", "design": {"channel": "WS2", "host": "Nb", "guest": "Hf", "share": 0.1, "nitrogen": 0}, "what": "one periodic stack of amorphous Nb₀.₉Hf₀.₁O₂.₄₅ and monolayer WS₂, with two interfaces", "formula": "Hf3Nb28W12H8O80S24", "method": "A stack is periodic, with one perfect trigonal prismatic sheet of 12 formula units between the two faces of a film of the insulator. The film was melted and quenched alone by the learned potential PET-MAD, with every mass set to 25 u, and four hydrogens on each face, which extra anions balance (two H₂O in an oxide). Restraints kept it within 21 Å, the anions apart, and each hydrogen on an anion near its face. That potential, with D3's dispersion, laid the sheet on the film and set the stack's height. Then r²SCAN+rVV10 relaxed its atoms for up to about eight steps at Γ, and r²SCAN at one other k-point lined up the sheet and the film's middle by the potentials at their atoms. The insulator's edges are medians over 6 cells of the glass alone, which PET-MAD quenched and r²SCAN relaxed. They are from PBE0 with 1/ε∞ of exact exchange, in one snapshot of PET-MAD's zero-point and 300 K vibrations. The sheet is cut from the 2H crystal, as r²SCAN+rVV10 relaxes that. Its edges are the free sheet's in HSE06, each moved as spin–orbit coupling moves r²SCAN's. The code is our DFT code, but for the crystal, the spin–orbit shifts and the glass's ε∞, which are VASP's.", "check_against_measurements": {"summary": "This method failed its check, against 20 barriers for holes by photoemission on MoS₂ and WS₂ of one or more layers. A change of insulator was 1.31 eV off (root mean square), where 0.5 was allowed and predicting no change gives 1.28. The values were 1.0 eV off, and the worst, one each of TiO₂ and ZnO, 2.5 eV. Three changes of channel on silica were 0.95 eV off, against 0.57. Six conduction edges by internal photoemission were from 0.4 eV too low to 1.4 eV too high. These figures are from before hydrogen was tethered to the anions in the melt. The channel's gap, which the barrier for electrons subtracts, is unchecked, as are the density, the permittivity and the bonds.", "properties": {}}, "caveats": ["The barriers rest on the dipoles of the film's faces, which the potential and the assumed amount of hydrogen set, and the standard errors leave that out. The potential feels no long-range field, and nothing keeps a film unpolarised. So a stack's barriers are for the film's middle, between faces whose own can differ by 2 eV. An insulator that is grown on a sheet may meet it quite differently, and its screening of the sheet's gap isn't included.", "A stack has a gap if r²SCAN gives it over 0.3 eV at its one k-point. The others are averaged in, and the mean is unsound if they are the majority.", "By our own rule, a cell is partly crystallised if its cations' strongest Bragg peak is over half a perfect crystal's. Glassy ones have 0.15 to 0.4 of it, and some lie between.", "The hybrid's gaps of these glasses can miss those of real films by about 2 eV either way. Silica's is 9.9 eV against a measured 8.9 (Afanas'ev and Stesmans, 2000).", "The quick quench leaves defects in some films, such as molecules of water, or silicon with under four anions."], "this_stack": {"electron_barrier_ev": 0.343, "hole_barrier_ev": 2.919, "r2scan_gap_at_one_k_point_ev": 2.017}, "mean_of_all_stacks": {"electron_barrier_ev": 0.0, "hole_barrier_ev": 3.264, "percent_with_a_gap": 100.0}, "partly_crystallised": false, "strongest_bragg_peak_of_the_cations": 0.239, "closest_pair_across_without_hydrogen": {"atoms": "S–O", "angstrom": 3.06}, "hydrogens_on_no_anion": 0, "oxygens_with_two_or_more_hydrogens": 1, "quench_ps": 14.1, "structure_from_learned_potential": {"lattice_angstrom": [[10.97, 0.0, 0.0], [-5.485, 9.5, 0.0], [0.0, 0.0, 26.908]], "sites_fractional": [["W", 0.1765, 0.6642, 0.0498], ["S", 0.843, 0.3303, 0.9918], ["S", 0.8435, 0.331, 0.108], ["W", 0.3432, 0.9977, 0.0498], ["S", 0.0097, 0.6641, 0.9918], ["S", 0.0097, 0.6641, 0.108], ["W", 0.1767, 0.1645, 0.0497], ["S", 0.8442, 0.8305, 0.9924], ["S", 0.844, 0.8314, 0.1077], ["W", 0.3433, 0.4977, 0.0497], ["S", 0.0094, 0.1636, 0.9916], ["S", 0.01, 0.1642, 0.1079], ["W", 0.5096, 0.8308, 0.05], ["S", 0.1767, 0.4977, 0.9917], ["S", 0.1769, 0.4978, 0.1078], ["W", 0.5101, 0.3309, 0.0498], ["S", 0.1765, 0.9976, 0.9917], ["S", 0.1769, 0.9985, 0.1079], ["W", 0.6774, 0.6643, 0.05], ["S", 0.3435, 0.3312, 0.9917], ["S", 0.3436, 0.3316, 0.1077], ["W", 0.844, 0.9975, 0.0499], ["S", 0.5113, 0.6651, 0.9918], ["S", 0.5106, 0.6646, 0.1078], ["W", 0.6764, 0.1646, 0.0501], ["S", 0.3434, 0.831, 0.9918], ["S", 0.3429, 0.8311, 0.1079], ["W", 0.8431, 0.4972, 0.0499], ["S", 0.5101, 0.1642, 0.9918], ["S", 0.5096, 0.1645, 0.108], ["W", 0.0106, 0.8309, 0.05], ["S", 0.677, 0.498, 0.9917], ["S", 0.6767, 0.498, 0.1079], ["W", 0.01, 0.3307, 0.0498], ["S", 0.6767, 0.998, 0.9924], ["S", 0.6771, 0.9974, 0.1079], ["O", 0.8548, 0.1974, 0.7016], ["Nb", 0.9699, 0.7594, 0.5988], ["Nb", 0.7312, 0.5509, 0.5268], ["Nb", 0.5123, 0.7214, 0.5044], ["O", 0.0315, 0.0651, 0.7156], ["Nb", 0.4216, 0.3531, 0.5587], ["O", 0.9784, 0.2902, 0.3092], ["O", 0.5896, 0.2001, 0.6454], ["O", 0.3637, 0.573, 0.6647], ["Nb", 0.8515, 0.0285, 0.4648], ["O", 0.9977, 0.6766, 0.4378], ["O", 0.9885, 0.074, 0.8236], ["O", 0.7767, 0.6042, 0.5963], ["Nb", 0.3163, 0.0011, 0.5347], ["O", 0.8582, 0.4614, 0.4925], ["O", 0.017, 0.7939, 0.7631], ["O", 0.2097, 0.4451, 0.3907], ["O", 0.6202, 0.1968, 0.7349], ["O", 0.9291, 0.3834, 0.3973], ["Nb", 0.6746, 0.9027, 0.3614], ["Nb", 0.9278, 0.6182, 0.7272], ["O", 0.9356, 0.9022, 0.5964], ["Hf", 0.222, 0.5314, 0.597], ["O", 0.3164, 0.6682, 0.7621], ["O", 0.8, 0.7986, 0.3508], ["O", 0.7203, 0.9223, 0.2951], ["O", 0.4514, 0.8047, 0.457], ["Nb", 0.2128, 0.5367, 0.7121], ["O", 0.7377, 0.6034, 0.4553], ["O", 0.1614, 0.5516, 0.4644], ["Nb", 0.6041, 0.3569, 0.6809], ["Nb", 0.8331, 0.4603, 0.4194], ["O", 0.0598, 0.8842, 0.3855], ["O", 0.0897, 0.4113, 0.6524], ["O", 0.4876, 0.7254, 0.3621], ["O", 0.7224, 0.0678, 0.618], ["O", 0.57, 0.961, 0.8396], ["Nb", 0.6314, 0.1327, 0.8044], ["Nb", 0.3792, 0.1093, 0.7583], ["O", 0.9824, 0.7211, 0.6674], ["O", 0.7982, 0.444, 0.6923], ["O", 0.6755, 0.8038, 0.6206], ["O", 0.9449, 0.707, 0.5287], ["Nb", 0.3184, 0.886, 0.6445], ["O", 0.0113, 0.9871, 0.2676], ["O", 0.9842, 0.1354, 0.6234], ["O", 0.7478, 0.7895, 0.214], ["O", 0.2134, 0.013, 0.4813], ["O", 0.3413, 0.159, 0.5727], ["O", 0.2176, 0.0608, 0.7924], ["O", 0.2303, 0.6922, 0.6531], ["Nb", 0.8478, 0.8415, 0.2765], ["O", 0.4442, 0.2842, 0.7234], ["Nb", 0.0191, 0.9722, 0.7742], ["O", 0.763, 0.8915, 0.8965], ["O", 0.8048, 0.1897, 0.8313], ["O", 0.5708, 0.7275, 0.7269], ["O", 0.4922, 0.9087, 0.6848], ["O", 0.8626, 0.0711, 0.3873], ["O", 0.7817, 0.5519, 0.7856], ["O", 0.425, 0.9498, 0.5883], ["O", 0.1399, 0.1774, 0.3462], ["Nb", 0.3324, 0.6472, 0.4053], ["O", 0.878, 0.6776, 0.2782], ["Nb", 0.1921, 0.88, 0.426], ["Nb", 0.1946, 0.3828, 0.4755], ["O", 0.6793, 0.0044, 0.7546], ["Nb", 0.6351, 0.6299, 0.7796], ["O", 0.5349, 0.4324, 0.6329], ["Nb", 0.5627, 0.0999, 0.4317], ["O", 0.3972, 0.5577, 0.4589], ["O", 0.5965, 0.018, 0.3727], ["O", 0.3193, 0.3197, 0.4992], ["O", 0.8186, 0.8453, 0.7865], ["O", 0.3149, 0.4086, 0.5928], ["O", 0.0794, 0.5918, 0.5711], ["Nb", 0.6539, 0.0891, 0.6808], ["O", 0.131, 0.3946, 0.5363], ["Nb", 0.4976, 0.8283, 0.7706], ["O", 0.8165, 0.5743, 0.3674], ["O", 0.1692, 0.3618, 0.7335], ["O", 0.2195, 0.8025, 0.4969], ["O", 0.4184, 0.9587, 0.7734], ["O", 0.508, 0.2006, 0.8175], ["Nb", 0.0228, 0.2223, 0.6827], ["Hf", 0.5701, 0.6347, 0.6595], ["O", 0.6079, 0.3646, 0.539], ["O", 0.5656, 0.5726, 0.5335], ["Hf", 0.7765, 0.9766, 0.8303], ["O", 0.4824, 0.4822, 0.7963], ["Nb", 0.8613, 0.7674, 0.4146], ["O", 0.5767, 0.7583, 0.8171], ["O", 0.1759, 0.8785, 0.5938], ["O", 0.7116, 0.0843, 0.4622], ["O", 0.3719, 0.0224, 0.4061], ["O", 0.2418, 0.7472, 0.3914], ["O", 0.6959, 0.8735, 0.5237], ["O", 0.3897, 0.6818, 0.5556], ["O", 0.0522, 0.5556, 0.7361], ["O", 0.674, 0.5794, 0.7098], ["Nb", 0.0338, 0.2609, 0.3649], ["O", 0.937, 0.909, 0.4635], ["Nb", 0.8104, 0.9798, 0.5859], ["O", 0.6468, 0.293, 0.4197], ["O", 0.6994, 0.6331, 0.8624], ["O", 0.3069, 0.0049, 0.6936], ["O", 0.9094, 0.0974, 0.5304], ["O", 0.7077, 0.8348, 0.4288], ["O", 0.4803, 0.0732, 0.4978], ["Nb", 0.062, 0.6158, 0.5038], ["O", 0.0419, 0.2189, 0.4495], ["H", 0.1242, 0.1217, 0.3162], ["H", 0.7112, 0.8462, 0.2011], ["H", 0.8429, 0.598, 0.3316], ["H", 0.9575, 0.679, 0.2633], ["H", 0.8205, 0.5709, 0.8187], ["H", 0.7223, 0.7236, 0.8787], ["H", 0.6134, 0.561, 0.8775], ["H", 0.6779, 0.868, 0.9144]]}, "structure_after_r2scan": {"lattice_angstrom": [[10.97, 0.0, 0.0], [-5.485, 9.5, 0.0], [0.0, 0.0, 26.908]], "sites_fractional": [["W", 0.2129, 0.6713, 0.0506], ["S", 0.879, 0.338, 0.9924], ["S", 0.8798, 0.3386, 0.1091], ["W", 0.3797, 0.005, 0.0507], ["S", 0.0462, 0.6713, 0.9924], ["S", 0.0463, 0.6712, 0.109], ["W", 0.2126, 0.1714, 0.0505], ["S", 0.881, 0.838, 0.9926], ["S", 0.8806, 0.8384, 0.1088], ["W", 0.379, 0.5044, 0.0504], ["S", 0.0458, 0.1712, 0.9921], ["S", 0.0462, 0.1714, 0.1089], ["W", 0.5456, 0.8379, 0.0507], ["S", 0.2123, 0.5045, 0.9922], ["S", 0.2127, 0.5044, 0.1088], ["W", 0.546, 0.3382, 0.0507], ["S", 0.2131, 0.0047, 0.9923], ["S", 0.2132, 0.0053, 0.109], ["W", 0.7133, 0.6717, 0.0507], ["S", 0.3794, 0.3379, 0.9921], ["S", 0.379, 0.3381, 0.1088], ["W", 0.88, 0.0048, 0.0506], ["S", 0.5464, 0.6715, 0.9923], ["S", 0.5456, 0.6709, 0.1087], ["W", 0.7126, 0.1722, 0.0511], ["S", 0.3794, 0.8382, 0.9923], ["S", 0.3792, 0.838, 0.109], ["W", 0.8794, 0.5048, 0.0507], ["S", 0.5463, 0.1717, 0.9924], ["S", 0.5457, 0.1718, 0.1092], ["W", 0.0469, 0.8382, 0.0508], ["S", 0.7128, 0.5048, 0.9923], ["S", 0.7127, 0.505, 0.1091], ["W", 0.0458, 0.3378, 0.0506], ["S", 0.7126, 0.0061, 0.9931], ["S", 0.7129, 0.0045, 0.1091], ["O", 0.8497, 0.1965, 0.7021], ["Nb", 0.9567, 0.7672, 0.5994], ["Nb", 0.72, 0.5518, 0.5284], ["Nb", 0.5019, 0.7191, 0.5035], ["O", 0.0241, 0.0609, 0.7136], ["Nb", 0.4105, 0.3486, 0.5593], ["O", 0.959, 0.2889, 0.3097], ["O", 0.572, 0.1946, 0.6465], ["O", 0.3618, 0.5731, 0.6635], ["Nb", 0.8384, 0.0295, 0.4639], ["O", 0.9867, 0.6763, 0.4403], ["O", 0.9797, 0.0741, 0.8204], ["O", 0.7561, 0.6214, 0.5976], ["Nb", 0.3041, 0.9949, 0.5355], ["O", 0.8448, 0.4592, 0.4931], ["O", 0.0056, 0.787, 0.7621], ["O", 0.1958, 0.4423, 0.3899], ["O", 0.6159, 0.1997, 0.7356], ["O", 0.9159, 0.3847, 0.3982], ["Nb", 0.6579, 0.9008, 0.3606], ["Nb", 0.9191, 0.6138, 0.7262], ["O", 0.9303, 0.9143, 0.5919], ["Hf", 0.2133, 0.5259, 0.5958], ["O", 0.3128, 0.6709, 0.7599], ["O", 0.7806, 0.7953, 0.3502], ["O", 0.7027, 0.9184, 0.2946], ["O", 0.4366, 0.8007, 0.4569], ["Nb", 0.2093, 0.5365, 0.7107], ["O", 0.7242, 0.6027, 0.4576], ["O", 0.1509, 0.5472, 0.4648], ["Nb", 0.5934, 0.3546, 0.6812], ["Nb", 0.8183, 0.4593, 0.4206], ["O", 0.0388, 0.8813, 0.3874], ["O", 0.084, 0.4113, 0.6522], ["O", 0.4712, 0.7243, 0.3611], ["O", 0.714, 0.0783, 0.6176], ["O", 0.5611, 0.9524, 0.8379], ["Nb", 0.6217, 0.1291, 0.8048], ["Nb", 0.3687, 0.1053, 0.7586], ["O", 0.966, 0.7201, 0.6668], ["O", 0.7892, 0.4404, 0.6898], ["O", 0.6694, 0.8149, 0.6213], ["O", 0.9328, 0.7005, 0.5318], ["Nb", 0.3104, 0.8837, 0.6448], ["O", 0.9866, 0.9853, 0.2647], ["O", 0.9714, 0.139, 0.6226], ["O", 0.7264, 0.7711, 0.2144], ["O", 0.1939, 0.0059, 0.4829], ["O", 0.3314, 0.1545, 0.573], ["O", 0.2061, 0.0506, 0.7929], ["O", 0.2239, 0.6901, 0.6524], ["Nb", 0.8281, 0.8359, 0.2753], ["O", 0.4337, 0.2801, 0.7243], ["Nb", 0.0093, 0.9686, 0.773], ["O", 0.7623, 0.8805, 0.8953], ["O", 0.7928, 0.1815, 0.8328], ["O", 0.5695, 0.7294, 0.7253], ["O", 0.4859, 0.9099, 0.6839], ["O", 0.8467, 0.0694, 0.3871], ["O", 0.772, 0.5431, 0.7841], ["O", 0.4135, 0.9457, 0.5872], ["O", 0.1229, 0.1763, 0.3439], ["Nb", 0.3177, 0.6457, 0.4049], ["O", 0.8714, 0.6804, 0.2829], ["Nb", 0.1727, 0.8767, 0.4279], ["Nb", 0.1869, 0.3793, 0.4744], ["O", 0.673, 0.0045, 0.7535], ["Nb", 0.6285, 0.626, 0.7782], ["O", 0.522, 0.4273, 0.6326], ["Nb", 0.547, 0.0983, 0.4306], ["O", 0.3863, 0.5551, 0.4577], ["O", 0.579, 0.0165, 0.3717], ["O", 0.3109, 0.3159, 0.4989], ["O", 0.8113, 0.8407, 0.7867], ["O", 0.2977, 0.3956, 0.5934], ["O", 0.0694, 0.582, 0.57], ["Nb", 0.6475, 0.0912, 0.6819], ["O", 0.1245, 0.3878, 0.5356], ["Nb", 0.4944, 0.8278, 0.7697], ["O", 0.8057, 0.5802, 0.3699], ["O", 0.1646, 0.3617, 0.7329], ["O", 0.209, 0.7989, 0.4982], ["O", 0.416, 0.9607, 0.7727], ["O", 0.4989, 0.1973, 0.818], ["Nb", 0.0175, 0.2214, 0.6828], ["Hf", 0.5692, 0.6376, 0.6575], ["O", 0.6021, 0.3659, 0.5419], ["O", 0.5495, 0.5673, 0.5339], ["Hf", 0.7673, 0.9702, 0.8313], ["O", 0.4718, 0.4812, 0.793], ["Nb", 0.8403, 0.7657, 0.4143], ["O", 0.5701, 0.7534, 0.8158], ["O", 0.1635, 0.8751, 0.5955], ["O", 0.6904, 0.0755, 0.4612], ["O", 0.3539, 0.0158, 0.4074], ["O", 0.2245, 0.743, 0.3928], ["O", 0.6833, 0.8713, 0.5234], ["O", 0.3818, 0.6791, 0.5556], ["O", 0.047, 0.5553, 0.7341], ["O", 0.6657, 0.5754, 0.7084], ["Nb", 0.019, 0.2609, 0.3644], ["O", 0.9182, 0.9074, 0.465], ["Nb", 0.7986, 0.9873, 0.5852], ["O", 0.6323, 0.2923, 0.4195], ["O", 0.6891, 0.6232, 0.8607], ["O", 0.2949, 0.9991, 0.6946], ["O", 0.8909, 0.1053, 0.5288], ["O", 0.691, 0.83, 0.4282], ["O", 0.4651, 0.0747, 0.4971], ["Nb", 0.0513, 0.6109, 0.5035], ["O", 0.0302, 0.2173, 0.4483], ["H", 0.1047, 0.1256, 0.3125], ["H", 0.7216, 0.8313, 0.1894], ["H", 0.8348, 0.6077, 0.3337], ["H", 0.9547, 0.6864, 0.2687], ["H", 0.8098, 0.5619, 0.8175], ["H", 0.7156, 0.7141, 0.8777], ["H", 0.6045, 0.5518, 0.8767], ["H", 0.6935, 0.869, 0.9199]]}, "definitions": "The barrier for holes is the channel's valence edge less the insulator's, and that for electrons is the insulator's conduction edge less the channel's. By our own rule, the glass's valence edge passes over one filled level for every 20 anions, which in oxides usually puts it 0.2 to 0.7 eV under the highest, and with nitrogen can put it further. Its conduction edge passes over up to as many empty levels that are spread over fewer than ten atoms.", "run_times": ["r²SCAN and HSE06 on the channel in our DFT code, 2 runs (3 to 12 atoms): 22 to 28 s each on 16 vCPUs (AMD EPYC, Intel Xeon).", "melt, quench and vibrations of the glass with PET-MAD, 6 runs (100 atoms): 1,700 to 2,120 s each on 4 vCPUs (AMD EPYC).", "r²SCAN relaxation of the glass in our DFT code, 6 runs (100 atoms): 446 to 1,122 s each on 16 vCPUs (AMD EPYC, Intel Xeon).", "levels of the glass in our DFT code, once with HSE06 and twice with dielectric-dependent PBE0, 6 runs (100 atoms): 338 to 763 s each on 16 vCPUs (AMD EPYC, Intel Xeon).", "melt and quench of the film with PET-MAD, 16 runs (119 atoms): 1,902 to 2,332 s each on 4 vCPUs (AMD EPYC).", "relaxation of the sheet on the film with PET-MAD and D3, 16 runs (155 atoms): 352 to 698 s each on 4 vCPUs (AMD EPYC).", "r²SCAN+rVV10 relaxation of the stack in our DFT code, 16 runs (155 atoms): 66 to 136 s each on 16 vCPUs (AMD EPYC)."]}